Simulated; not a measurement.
{"material": "amorphous SiO₂/largely crystalline HfO₂ with an oxide layer of 75% Ac and 25% Pb", "family": "dipole layers between amorphous silica and largely crystalline hafnia", "design": {"dopant": "Pb", "codopant": "Ac", "share": 75}, "added_cations_1e14_per_cm2": {"Ac": 5.44, "Pb": 1.81}, "method": "Learned potentials made this structure. NEP89 quenched the two films, and PET-MAD relaxed them, and then, with every mass set to 25 u, melted the middle of the stack at 5000 K, held it at 3200 K for 4.5 ps, cooled it to 1400 K in 9 ps and then to 100 K, and relaxed it. r²SCAN at 500 eV (PAW, Γ point, dipole correction) then relaxed it for up to 12 steps, towards 0.12 eV/Å. Atoms tagged 0 stayed where the potentials put them, and those tagged 2 moved as one body. The undoped stacks' and crystalline oxides' values were calculated beforehand in the DFT code, with the same PAW files. A threshold shift is the vacuum step of a blank, which is the same stack with a layer of HfO₂, less this stack's.", "check_against_measurements": "This method missed its check: for six elements, differences between mean shifts were 0.32 V off, where 0.25 was allowed and predicting no change gives 0.44. That supports a large change's direction, and not its size. The other quantities are unchecked. No measured shift was compared for Ac. No measured shift was compared for Pb.", "limits": "There is no silicon channel, gate metal or fixed charge, and the layer was put at the interface by hand. The potentials have no explicit long-range electrostatics. PET-MAD's energies favour large dipoles more than r²SCAN's do, so it probably exaggerates differences between layers. The slab's free faces can set its gap. The melt's height is fixed by an assumed volume for each oxide, which the added thickness mostly repeats.", "note": "This is one small glass. Its step scatters from glass to glass by 0.6 to 1.2 V, depending on the layer, so only the mean of many is a prediction. A state's shares are as the DFT code divides it among the atoms, and another division would give other shares.", "zero_of_the_shifts": "The blank only adds HfO₂ to HfO₂, which should shift nothing, yet its vacuum step lies 0.26 ± 0.05 V from that of the stack with no layer, for an unknown cause. So the zero of these shifts is unsure by about that much, and those from the blank were mostly more negative than the measured ones.", "threshold_shift_of_all_cells_V": {"mean": -0.815, "standard_error": 0.072, "cells": 127, "mean_from_the_stack_with_no_layer": -0.549}, "r2SCAN": {"vacuum_step_hafnia_less_silica_eV": -0.804, "slab_gap_eV": 3.829, "highest_filled_state_shares": {"Si": 0.0, "O": 0.72, "Hf": 0.03, "Ac": 0.04, "Pb": 0.2}, "lowest_empty_state_shares": {"Si": 0.01, "O": 0.55, "Hf": 0.19, "Ac": 0.14, "Pb": 0.11}, "threshold_shift_V": -0.589, "largest_force_left_eV_per_angstrom": 0.097, "dopants": {"Ac": {"effective_coordination_number": 5.95, "oxygen_bond_angstrom": 2.548, "share_of_its_oxygens_on_Si": 0.48, "share_of_its_oxygens_on_Hf": 0.52}, "Pb": {"effective_coordination_number": 4.08, "oxygen_bond_angstrom": 2.381, "share_of_its_oxygens_on_Si": 0.22, "share_of_its_oxygens_on_Hf": 0.67}}, "Si_O_Si_bridges": 43, "oxygens_on_one_Si": 10, "O_O_bonds": 0}, "structure_from_the_learned_potentials": {"cell_angstrom": [10.5, 10.5, 30.0], "elements": "Si O O O O O O O O O Si Si O Si O O O O O Si O O Si Si Si O O Si O O O O O Si Si Si Si O O O Si O Si O O Si O Si O O O O O O O Si Si O O Si O Si Si O O Si O O O O O Si Hf Hf O Hf Hf O O O Hf O Hf O O O O O O O O O O O Hf Hf O O O O O O O O O O O Hf O O O Hf O Hf Hf O Hf O O Hf O Hf Hf O O Hf O O Hf O O Hf Hf O Hf O O O Hf O Hf O O Hf Ac O Pb O Ac Ac Ac Ac O Ac Pb O O O O O O O O", "tags": "0100100000001111101000011001101000111101010101101010101100100110000111101112121222122222222111221122211212211212121112121222111221112121111212211111111111111111111", "positions_angstrom": [[1.001, 0.464, 6.47], [0.746, 9.249, 10.357], [0.733, 9.462, 5.844], [10.414, 1.648, 6.129], [2.545, 8.474, 12.107], [9.079, 9.995, 8.808], [3.467, 5.588, 7.683], [7.79, 6.24, 5.482], [2.524, 7.428, 5.857], [0.857, 7.606, 7.795], [3.625, 1.691, 6.934], [9.263, 5.832, 6.065], [9.546, 2.321, 12.699], [3.746, 9.035, 13.046], [6.531, 0.296, 12.714], [8.285, 2.402, 10.4], [7.022, 4.124, 12.457], [1.061, 4.887, 8.032], [0.309, 9.386, 15.77], [0.24, 6.236, 8.425], [2.949, 3.075, 7.421], [9.174, 3.035, 8.162], [0.988, 7.881, 6.193], [7.818, 5.202, 11.549], [1.842, 3.965, 11.245], [4.939, 6.402, 5.534], [7.831, 2.153, 6.104], [10.494, 10.437, 14.52], [0.004, 6.459, 9.982], [4.55, 7.909, 7.615], [4.949, 1.449, 10.71], [6.599, 3.22, 8.162], [0.977, 0.293, 8.076], [2.572, 4.368, 8.295], [9.77, 2.336, 11.124], [0.084, 10.386, 9.376], [0.112, 6.197, 11.555], [7.153, 9.035, 10.657], [10.41, 6.859, 5.473], [5.093, 8.285, 12.33], [3.802, 6.824, 6.649], [10.461, 1.04, 10.466], [9.294, 2.764, 6.538], [7.818, 4.81, 9.944], [5.089, 1.95, 6.266], [5.589, 8.44, 10.782], [2.786, 4.164, 9.9], [7.906, 3.385, 9.139], [0.374, 3.486, 10.731], [3.947, 0.714, 8.168], [3.896, 0.16, 12.832], [9.305, 6.053, 7.689], [0.728, 10.023, 13.095], [6.349, 5.993, 7.644], [1.543, 5.496, 11.864], [5.186, 1.09, 12.301], [7.565, 9.588, 9.138], [6.233, 4.165, 5.708], [0.011, 7.665, 12.294], [6.339, 5.727, 6.038], [6.504, 0.295, 8.912], [4.96, 0.447, 9.41], [1.005, 8.934, 11.93], [2.498, 0.951, 6.022], [7.126, 8.416, 8.119], [6.422, 2.822, 6.575], [9.533, 4.225, 5.813], [9.374, 5.337, 12.118], [5.492, 7.101, 9.899], [2.587, 3.18, 12.396], [4.59, 9.508, 10.088], [5.906, 7.376, 8.35], [1.841, 3.397, 20.376], [9.042, 2.936, 20.449], [8.698, 9.024, 18.528], [8.772, 7.044, 24.099], [7.123, 5.344, 18.967], [1.769, 8.298, 22.514], [3.452, 9.527, 20.868], [1.772, 0.324, 22.709], [3.521, 9.711, 22.998], [5.271, 8.299, 22.516], [7.293, 0.174, 18.751], [0.025, 5.894, 24.522], [3.521, 3.088, 24.469], [8.772, 5.572, 22.713], [0.022, 8.334, 24.471], [5.27, 3.048, 22.513], [7.018, 3.086, 24.468], [7.021, 8.337, 24.474], [3.523, 0.648, 24.523], [0.026, 4.308, 20.927], [10.456, 9.376, 20.881], [5.256, 9.696, 18.495], [3.522, 4.459, 22.998], [0.022, 9.709, 23.0], [1.848, 4.747, 18.943], [0.749, 6.611, 16.952], [0.022, 3.086, 24.467], [7.021, 0.647, 24.527], [1.772, 3.049, 22.513], [7.005, 9.475, 20.704], [0.416, 2.176, 19.646], [3.522, 5.897, 24.525], [3.604, 4.263, 20.982], [8.771, 8.299, 22.516], [5.274, 0.323, 22.709], [9.848, 8.041, 17.094], [8.405, 4.32, 15.196], [5.27, 5.573, 22.709], [2.793, 0.216, 17.017], [7.021, 9.709, 23.003], [0.246, 3.646, 16.95], [1.773, 7.044, 24.096], [5.18, 3.103, 20.423], [8.093, 0.855, 17.099], [7.566, 6.018, 15.811], [8.771, 0.322, 22.714], [3.449, 7.582, 19.273], [5.272, 1.794, 24.096], [7.094, 3.996, 20.806], [8.771, 1.795, 24.098], [5.271, 7.044, 24.099], [7.02, 5.898, 24.523], [3.34, 2.081, 19.65], [5.019, 8.532, 20.206], [5.906, 1.608, 19.243], [0.022, 0.647, 24.523], [1.773, 1.796, 24.096], [10.413, 6.98, 19.806], [7.016, 6.983, 20.055], [1.543, 8.287, 20.193], [7.02, 4.46, 22.998], [1.049, 8.998, 18.379], [0.023, 4.46, 22.997], [3.756, 4.41, 14.791], [5.359, 4.384, 18.97], [6.191, 5.826, 17.192], [8.762, 8.18, 20.397], [1.774, 5.574, 22.706], [0.043, 5.173, 18.295], [3.518, 8.338, 24.468], [8.771, 3.048, 22.514], [4.154, 1.092, 18.157], [2.871, 8.37, 16.87], [6.312, 6.588, 14.416], [3.964, 4.788, 17.19], [5.151, 2.382, 13.279], [3.062, 2.15, 14.634], [10.477, 1.105, 17.616], [7.692, 2.13, 14.076], [7.665, 8.481, 13.317], [4.345, 2.48, 16.79], [4.902, 5.183, 12.999], [0.105, 4.244, 14.876], [8.779, 4.114, 18.843], [8.907, 10.432, 14.243], [0.568, 1.373, 15.049], [8.581, 1.152, 19.825], [8.675, 7.685, 15.444], [3.663, 8.636, 14.561], [8.715, 6.327, 17.67], [7.176, 6.638, 11.821]]}, "structure_after_r2SCAN": {"cell_angstrom": [10.5, 10.5, 30.0], "elements": "Si O O O O O O O O O Si Si O Si O O O O O Si O O Si Si Si O O Si O O O O O Si Si Si Si O O O Si O Si O O Si O Si O O O O O O O Si Si O O Si O Si Si O O Si O O O O O Si Hf Hf O Hf Hf O O O Hf O Hf O O O O O O O O O O O Hf Hf O O O O O O O O O O O Hf O O O Hf O Hf Hf O Hf O O Hf O Hf Hf O O Hf O O Hf O O Hf Hf O Hf O O O Hf O Hf O O Hf Ac O Pb O Ac Ac Ac Ac O Ac Pb O O O O O O O O", "tags": "0100100000001111101000011001101000111101010101101010101100100110000111101112121222122222222111221122211212211212121112121222111221112121111212211111111111111111111", "positions_angstrom": [[1.001, 0.464, 6.47], [0.775, 9.255, 10.311], [0.733, 9.462, 5.844], [10.414, 1.648, 6.129], [2.568, 8.43, 12.038], [9.079, 9.995, 8.808], [3.467, 5.588, 7.683], [7.79, 6.24, 5.482], [2.524, 7.428, 5.857], [0.857, 7.606, 7.795], [3.625, 1.691, 6.934], [9.263, 5.832, 6.065], [9.482, 2.372, 12.709], [3.754, 9.019, 12.982], [6.489, 0.256, 12.687], [8.248, 2.378, 10.38], [7.004, 4.142, 12.39], [1.061, 4.887, 8.032], [0.359, 9.488, 15.654], [0.24, 6.236, 8.425], [2.949, 3.075, 7.421], [9.174, 3.035, 8.162], [0.988, 7.881, 6.193], [7.802, 5.222, 11.512], [1.799, 3.938, 11.218], [4.939, 6.402, 5.534], [7.831, 2.153, 6.104], [10.512, 10.486, 14.381], [-0.002, 6.478, 9.971], [4.55, 7.909, 7.615], [4.923, 1.446, 10.691], [6.599, 3.22, 8.162], [0.977, 0.293, 8.076], [2.572, 4.368, 8.295], [9.715, 2.333, 11.132], [0.076, 10.396, 9.379], [0.109, 6.222, 11.543], [7.162, 9.02, 10.635], [10.41, 6.859, 5.473], [5.09, 8.247, 12.305], [3.802, 6.824, 6.649], [10.416, 1.026, 10.492], [9.294, 2.764, 6.538], [7.869, 4.814, 9.91], [5.089, 1.95, 6.266], [5.615, 8.397, 10.774], [2.764, 4.145, 9.889], [7.906, 3.385, 9.139], [0.319, 3.48, 10.71], [3.947, 0.714, 8.168], [3.868, 0.138, 12.774], [9.305, 6.053, 7.689], [0.823, 10.074, 13.004], [6.349, 5.993, 7.644], [1.518, 5.475, 11.834], [5.165, 1.076, 12.282], [7.565, 9.588, 9.138], [6.233, 4.165, 5.708], [0.037, 7.693, 12.264], [6.339, 5.727, 6.038], [6.504, 0.295, 8.912], [4.959, 0.428, 9.414], [1.045, 8.94, 11.879], [2.498, 0.951, 6.022], [7.126, 8.416, 8.119], [6.422, 2.822, 6.575], [9.533, 4.225, 5.813], [9.354, 5.388, 12.11], [5.461, 7.076, 9.873], [2.51, 3.124, 12.362], [4.621, 9.476, 10.073], [5.906, 7.376, 8.35], [1.938, 3.567, 20.204], [9.186, 3.026, 20.257], [8.764, 9.18, 18.289], [8.872, 7.204, 23.921], [7.3, 5.418, 18.818], [1.868, 8.459, 22.337], [3.631, 9.81, 20.712], [1.871, 0.484, 22.532], [3.62, 9.871, 22.821], [5.37, 8.459, 22.339], [7.325, 0.304, 18.46], [0.124, 6.055, 24.345], [3.62, 3.248, 24.292], [8.871, 5.732, 22.535], [0.121, 8.494, 24.294], [5.369, 3.208, 22.336], [7.116, 3.247, 24.291], [7.12, 8.497, 24.296], [3.622, 0.808, 24.345], [0.118, 4.43, 20.774], [10.539, 9.58, 20.725], [5.302, 9.811, 18.288], [3.621, 4.619, 22.821], [0.121, 9.869, 22.823], [1.93, 4.85, 18.725], [0.913, 6.745, 16.799], [0.121, 3.246, 24.29], [7.12, 0.807, 24.35], [1.871, 3.209, 22.336], [7.079, 9.64, 20.518], [0.538, 2.282, 19.517], [3.621, 6.057, 24.348], [3.689, 4.434, 20.817], [8.87, 8.459, 22.339], [5.372, 0.483, 22.531], [9.927, 8.083, 16.928], [8.512, 4.225, 15.043], [5.37, 5.733, 22.532], [2.82, 0.436, 16.864], [7.12, 9.87, 22.825], [0.486, 3.634, 16.63], [1.872, 7.204, 23.919], [5.272, 3.259, 20.246], [7.912, 0.961, 16.722], [7.754, 5.96, 15.624], [8.87, 0.483, 22.536], [3.475, 7.744, 19.229], [5.371, 1.954, 23.919], [7.237, 4.107, 20.626], [8.87, 1.955, 23.921], [5.37, 7.204, 23.921], [7.119, 6.058, 24.345], [3.433, 2.247, 19.527], [5.074, 8.716, 20.058], [5.982, 1.734, 19.087], [0.121, 0.807, 24.346], [1.872, 1.956, 23.919], [10.462, 7.183, 19.69], [7.223, 7.094, 19.852], [1.539, 8.39, 20.032], [7.119, 4.62, 22.82], [1.118, 9.159, 18.241], [0.122, 4.62, 22.82], [3.775, 4.472, 14.732], [5.461, 4.602, 18.895], [6.408, 5.723, 17.006], [8.824, 8.38, 20.209], [1.873, 5.734, 22.529], [0.197, 5.119, 17.86], [3.617, 8.498, 24.291], [8.87, 3.208, 22.337], [4.213, 1.221, 18.056], [2.942, 8.485, 16.779], [6.428, 6.55, 14.327], [4.114, 4.936, 16.988], [5.14, 2.355, 13.269], [3.076, 2.189, 14.652], [10.604, 1.097, 17.51], [7.574, 2.024, 14.248], [7.676, 8.49, 13.257], [4.474, 2.62, 16.729], [4.907, 5.223, 12.908], [0.104, 3.918, 14.34], [8.938, 4.151, 18.628], [8.944, 10.429, 14.069], [0.522, 1.444, 14.905], [8.698, 1.301, 19.42], [8.817, 7.665, 15.276], [3.682, 8.612, 14.496], [8.884, 6.351, 17.482], [7.146, 6.664, 11.698]]}, "run_times": ["melt and quench of 2 cells with the learned potential PET-MAD, 64 runs (163 atoms): 2,033 to 6,212 s each on 4 vCPUs (AMD EPYC, Intel Xeon).", "r²SCAN relaxation, 128 runs (163 atoms): 341 to 1,994 s each on 16 vCPUs (AMD EPYC, Intel Xeon).", "HSE06 single point, 4 runs (163 atoms): 802 to 1,280 s each on 16 vCPUs (AMD EPYC, Intel Xeon)."]}